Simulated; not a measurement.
{"formula": "Sr2MnWO6", "space_group": "Fm-3m", "property": "magnetic ordering temperature, exchange couplings and magnons", "method": {"name": "r²SCAN+U (U = 1.7 eV on Mn and 3 eV on W) fit to collinear orders' energies, with a classical Monte Carlo", "program": "The DFT code and UppASD 6.0.2", "known_error": "On oxides and fluorides with a U it was mostly too low, and came within a quarter of the measured ordering temperature for 7 of 9 in our first test but only 1 of 11 in a second, where it gave 0.1 to 2 times the measured one, and it was far too high for a ferromagnetic iodide."}, "notes": ["The couplings are from the energies of collinear orders, with the relaxed crystal held. 10 runs were made, in cells of up to 40 atoms. The k-meshes have 16 to 36 points.", "The magnons are from linear spin-wave theory without anisotropy.", "The Curie–Weiss temperature is much rougher than an ordering temperature, and can have the wrong sign where couplings compete.", "A coupling's neighbours are the number of such pairs that an atom of its first site has, on average.", "With the same couplings, quantum spins S would have mean-field and Curie–Weiss temperatures (S + 1)/S times as large as these classical ones.", "With a U the couplings and magnons may still be too strong. Classical spins order too low, which can hide that in the temperature.", "The values leave out spin–orbit coupling.", "The remaining notes are on the crystal's structure and ground state.", "In our tests on oxides of divalent Mn or Ni, the gap in r²SCAN with a U was mostly too narrow, by up to 1.8 eV.", "r²SCAN+U can choose the wrong magnetic order, or give one to a crystal that really has none."], "caution": "Some of these results are doubtful; see the notes after them.", "structure": {"cell": {"a": 8.054}, "sites": [["Sr", "8c", 0.25, 0.25, 0.25], ["Mn", "4a", 0, 0, 0], ["W", "4b", 0.5, 0.5, 0.5], ["O", "24e", 0.2625, 0, 0]], "relaxed_in": "r²SCAN+U (U = 1.7 eV on Mn and 3 eV on W)", "starting_structure": "a calculated one from the Materials Project"}, "values": {"neel_temperature_K": 14, "mean_field_temperature_K": 25, "curie_weiss_temperature_K": -81, "model_keeps_the_order": true, "magnon_bandwidth_meV": 5.5, "fastest_magnon_speed_km_per_s": 3.9, "slowest_magnon_speed_km_per_s": 1.7, "mean_spins_with_what_they_induce_μB": {"Mn": 5.0}, "chief_couplings": [{"pair": "Mn–Mn", "distance_Å": 5.7, "neighbours": 12, "spins": "half opposed", "J_meV": -1.22}, {"pair": "Mn–Mn", "distance_Å": 8.05, "neighbours": 6, "spins": "opposed", "J_meV": -1.06}]}, "measured": ["Measured on Sr2MnWO6 (P21/c): Curie-Weiss temperature -71 K.", "Measured on Sr2MnWO6 (double perovskite, P21/c): Curie-Weiss temperature -71 K.", "Measured: Néel temperature 10 K (cubic, (NH4)3FeF6 type)."], "ground_state": {"method": "r²SCAN+U", "program": "dft", "energy_above_hull_meV_per_atom": 28, "magnetic_order": "antiferromagnetic"}, "notes_on_the_results": {"notes": ["They are fitted to E = −Σ J e·e over pairs of unit vectors, so a positive J favours parallel spins. There are 2 couplings, out to 8.1 Å, which take in those of longer bonds. The fit misses the energies by 0.11 meV per spin, where those energies span 14 meV per spin.", "All of one atom's couplings add up to: Mn +6.38 meV. In such a sum each counts as positive where it favours this order. In the model, parallel spins lie 14 meV per spin above this order, with the structure held.", "In the model this order is stable against every small turn, so no spiral, canting or other order lies lower.", "Couplings that oppose this order cancel 53% of those that favour it. The Monte Carlo's figure is sensitive to errors in that share.", "The remaining notes are on the crystal's structure and ground state.", "The crystal lies 28 meV per atom above another structure of this formula, a measured one (COD 1532958) in space group P2_1/c."]}, "run_times": {"this_property": ["r²SCAN+U single point, 8 runs (spin-polarised): from 10 s (20 atoms, 32 k-points) to 58 s (40 atoms, 16 k-points) on 4 vCPUs, summing to 3.2 min.", "r²SCAN+U single point, 2 runs (40 atoms, 16 k-points, spin-polarised): 6 to 33 s each on 16 vCPUs.", "UppASD, classical Heisenberg Monte Carlo temperature scan with the model's ground state and spin waves (2 spins and 18 couplings per cell, supercells of some thousands of spins): 29 s on 16 vCPUs (AMD EPYC).", "Together these used 31 vCPU-minutes."]}}